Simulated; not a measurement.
{"formula": "La2YSi2", "space_group": "P4/mbm", "property": "relaxed structure and formation energy", "method": {"name": "r²SCAN", "program": "dft", "known_error": "On alloys and other crystals with few anions or none in our tests, it missed measured formation enthalpies by 0.05 eV per atom and volumes by 1.5% on average. Its competing phases and elements may have used any of our builds. Put on one zero, their energies agreed within 0.13 meV per atom in nine of ten, but about one magnetic run in fifty ended in another state."}, "notes": ["A learned potential took the relaxation's first steps, and DFT finished it. No distortion of lower symmetry was looked for, except any that an order of spins or orbitals brings, so the crystal may be unstable against one.", "The hull is built from a list of measured and predicted phases of these elements, in the same method. Most of those were relaxed by a learned potential and then loosely by DFT, which in a few left the potential's cell as it was.", "In our tests the cohesive energies of 22 transition metals missed by 0.4 eV per atom on average, and a compound carries its elements' errors in proportion.", "The states at the Fermi level are averaged over about 0.1 eV.", "The formation energy is relative to double hcp La, hcp Y (ferromagnetic in r²SCAN, unlike the real metal; the moments lower that metal by about 40 meV per Y atom) and diamond Si.", "r²SCAN can give a metal moments that are too large, or that the real one lacks, and can choose the wrong order."], "caution": "Some of these results are doubtful; see the notes after them.", "structure": {"cell": {"a": 8.099, "c": 4.211}, "sites": [["La", "4g", 0.1391, 0.6391, 0], ["Y", "2b", 0, 0, 0.5], ["Si", "4h", 0.3337, 0.8337, 0.5]], "relaxed_in": "r²SCAN", "before_relaxation": {"source": "a calculated one from the Alexandria database", "space_group": "P4/mbm", "cell": {"a": 8.029, "c": 4.222}, "sites": [["La", "4g", 0.1429, 0.6429, 0], ["Y", "2b", 0, 0, 0.5], ["Si", "4h", 0.3387, 0.8387, 0.5]]}}, "values": {"formation_energy_eV_per_atom": -0.716, "energy_above_hull_meV_per_atom": 42, "cohesive_energy_eV_per_atom": 4.98, "band_gap_eV": 0.0, "states_at_fermi_level_per_eV_per_atom": 0.28, "unenhanced_sommerfeld_coefficient_mJ_per_K2_per_mol_of_atoms": 0.66, "density_g_per_cm3": 5.08, "volume_Å3_per_atom": 27.62, "magnetic_order": "ferromagnetic", "kind_of_order_is_decided_in_this_method": false, "net_moment_μB_per_formula_unit": 0.97, "dimensions_of_bonding": 3, "is_polar": false, "nearest_neighbours_Å": {"Y–Si": 3.02, "La–Si": 3.07}, "neighbours": {"La": "6 Si (2 at 3.07 and 4 at 3.26 Å), 1 La at 3.19 Å and 4 Y at 3.77 Å", "Y": "4 Si at 3.02 Å and 8 La at 3.77 Å", "Si": "2 Y at 3.02 Å and 6 La (2 at 3.07 and 4 at 3.26 Å)"}, "shortest_distances_of_other_pairs_Å": {"Si–Si": 3.81}, "lowest_mixture_of_other_formulas": [{"formula": "La5Si3", "space_group": "I4/mcm", "share_of_atoms": 0.512, "formation_energy_eV_per_atom": -0.676, "structure_is_from": "the Materials Project"}, {"formula": "La2Y3Si4", "space_group": "P2_1/c", "share_of_atoms": 0.36, "formation_energy_eV_per_atom": -0.848, "structure_is_from": "Alexandria"}, {"formula": "Y5Si3", "space_group": "P6_3/mcm", "share_of_atoms": 0.128, "formation_energy_eV_per_atom": -0.784, "structure_is_from": "the Materials Project"}], "energy_above_that_mixture_meV_per_atom": 35}, "notes_on_the_results": {"notes": ["The crystal lies 42 meV per atom above another structure of this formula, one built by analogy with a form of La₂GdSi₂, in space group P4/mbm too but with its atoms arranged differently. That structure has a formation energy of −0.759 eV per atom and 27.1 Å³ per atom, and is listed with 10 atoms in its primitive cell. On its own mesh of k-points, that structure's gap is zero in r²SCAN.", "The magnetic order is undecided, since the lowest states are too close to rank with confidence.", "It has no gap, as the valence and conduction bands overlap, by at least 0.68 eV."]}, "run_times": {"relaxation_and_ground_state": ["The learned potential PET-MAD, first guess at the structure, which DFT may not use (10 atoms): 15 s on 4 vCPUs (AMD EPYC).", "r²SCAN single point, 10 runs: from 4 s (10 atoms, 108 k-points, light settings) to 80 s (10 atoms, 288 k-points, spin-polarised) on 4 vCPUs, summing to 3.8 min.", "r²SCAN single point, 4 runs (spin-polarised): from 19 s (20 atoms, 80 k-points, light settings) to 46 s (20 atoms, 144 k-points) on 16 vCPUs (Intel Xeon), summing to 2.5 min.", "r²SCAN relaxation (10 atoms, 160 k-points, spin-polarised, 5 steps): 23 s on 16 vCPUs (Intel Xeon).", "r²SCAN single point with band energies, 4 runs (10 atoms, 288 k-points, spin-polarised): from 11 s (bands at 24 k-points) to 45 s (bands at 290 k-points) on 16 vCPUs, summing to 1.8 min.", "Together these used 91 vCPU-minutes."]}}